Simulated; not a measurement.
{"formula": "Sr7CaIr2O12", "space_group": "R32", "property": "relaxed structure and formation energy", "method": {"name": "r²SCAN", "program": "Our DFT code, and our DFT code for spin–orbit coupling, in r²SCAN's locally collinear form", "known_error": "On oxides and halides in our tests, it missed measured formation enthalpies by 0.07 eV per atom and volumes by 1% on average. Its competing phases and elements may have used any of our builds. Put on one zero, their energies agreed within 0.13 meV per atom in nine of ten, but about one magnetic run in fifty ended in another state."}, "notes": ["A learned potential took the relaxation's first steps, and DFT finished it. No distortion of lower symmetry was looked for, except any that an order of spins or orbitals brings, so the crystal may be unstable against one.", "The values with spin–orbit coupling rest on a further run, with no atom moved and the spins started along c. All the others leave it out. In our tests on six compounds, our DFT code and VASP differed by 0.01 eV per atom on average in the coupling's effect on the formation energy.", "The hull is built from a list of measured and predicted phases of these elements, in the same method. Most of those were relaxed by a learned potential and then loosely by DFT, which in a few left the potential's cell as it was.", "In our tests the cohesive energies of 22 transition metals missed by 0.4 eV per atom on average, and a compound carries its elements' errors in proportion.", "A label such as Sr1 counts that element's sites, in the structure's order.", "The formation energy is relative to fcc Sr (ferromagnetic in r²SCAN, unlike the real metal; the moments lower that metal by about 8 meV per Sr atom), fcc Ca, fcc Ir and O₂ molecules.", "Our list of phases has no other structure of this formula, so none was compared.", "The relaxed crystal is itself among the listed phases, one from the Materials Project.", "Its two gaps alone don't show whether spin–orbit coupling has inverted the bands.", "The magnetic orders were compared without spin–orbit coupling, which is strong on Ir, and can change which is lowest.", "r²SCAN can choose the wrong magnetic order, or give one to a crystal that really has none."], "caution": "Some of these results are doubtful; see the notes after them.", "values": {"formation_energy_eV_per_atom": -2.536, "energy_above_hull_meV_per_atom": 2, "cohesive_energy_eV_per_atom": 5.4, "band_gap_eV": 0.15, "gap_is_direct": false, "least_direct_gap_eV": 0.21, "density_g_per_cm3": 6.38, "volume_Å3_per_atom": 14.55, "magnetic_order": "ferromagnetic", "kind_of_order_is_decided_in_this_method": true, "net_moment_μB_per_formula_unit": 2.0, "formation_energy_with_spin_orbit_eV_per_atom": -2.553, "band_gap_with_spin_orbit_eV": 0.36, "dimensions_of_bonding": 3, "is_polar": false, "nearest_neighbours_Å": {"Ir–O": 2.05, "Ca–O": 2.35, "Sr–O": 2.44}, "neighbours": {"Sr1": "6 O at 2.44 Å [distorted SrO₆ trigonal prism]", "Sr2 and Sr3": "8 O at 2.54 to 2.78 Å", "Ca": "6 O at 2.35 Å [distorted CaO₆ trigonal prism]", "Ir": "6 O at 2.05 Å [IrO₆ octahedron]", "O1": "1 Ir at 2.05 Å, 1 Ca at 2.35 Å and 4 Sr at 2.54 to 2.77 Å", "O2": "1 Ir at 2.05 Å and 5 Sr at 2.44 to 2.78 Å"}, "shortest_distances_of_other_pairs_Å": {"Ca–Ir": 2.87, "Sr–Ir": 2.96, "Sr–Ca": 3.54, "Sr–Sr": 3.57}, "lowest_mixture_of_other_formulas": [{"formula": "Sr4IrO6", "space_group": "R-3c", "share_of_atoms": 0.5, "formation_energy_eV_per_atom": -2.502, "structure_is_from": "the Materials Project"}, {"formula": "Sr3CaIrO6", "space_group": "R-3c", "share_of_atoms": 0.5, "formation_energy_eV_per_atom": -2.575, "structure_is_from": "the Materials Project"}], "energy_above_that_mixture_meV_per_atom": 2}, "structure": {"cell": {"a": 9.754, "c": 11.656}, "sites": [["Sr", "3a", 0, 0, 0], ["Sr", "9d", 0.3655, 0, 0], ["Sr", "9e", 0.6366, 0, 0.5], ["Ca", "3b", 0, 0, 0.5], ["Ir", "6c", 0, 0, 0.2536], ["O", "18f", 0.0251, 0.8442, 0.6434], ["O", "18f", 0.0255, 0.1833, 0.152]], "relaxed_in": "r²SCAN", "before_relaxation": {"source": "a calculated one from the Materials Project", "space_group": "R32", "cell": {"a": 9.855, "c": 11.771}, "sites": [["Sr", "3a", 0, 0, 0], ["Sr", "9d", 0.3655, 0, 0], ["Sr", "9e", 0.6376, 0, 0.5], ["Ca", "3b", 0, 0, 0.5], ["Ir", "6c", 0, 0, 0.2534], ["O", "18f", 0.0258, 0.8448, 0.6432], ["O", "18f", 0.0268, 0.1842, 0.1514]]}}, "notes_on_the_results": {"notes": ["Through its 6 O, Sr1 shares faces with 2 Ir, edges with 9 Sr, and corners with 6 Sr (Sr–O–Sr 170°). Through its 8 O, Sr2 shares faces with 4 Sr and 2 Ir, edges with 5 Sr and 2 Ca, and corners with 6 Sr and 2 Ir. Through its 8 O, Sr3 shares faces with 4 Sr and 2 Ir, edges with 6 Sr and 1 Ca, and corners with 4 Sr, 2 Ca and 2 Ir. Through its 6 O, Ca shares faces with 2 Ir, edges with 9 Sr, and corners with 6 Sr. Through its 6 O, Ir shares faces with 7 Sr and 1 Ca, and corners with 6 Sr.", "A distortion to a lower symmetry strains the crystal by up to 0.8% and shifts atoms by up to 0.04 Å, which is averaged out in the structure that is given. Before that averaging, Ir has 6 O at 2.02 to 2.09 Å.", "The band gap is indirect, from a point near k = (0, 0.72, 0.53) to a point near k = (0.37, 0, 0.59). Both edges of the gap belong to the minority spin. The least direct gap within one spin lies at Γ. Here k is in the reciprocal axes of the conventional cell.", "Without a U, the gap in r²SCAN of a compound with moments on an open d shell can be several times too narrow.", "Spin–orbit coupling takes its largest spin moment from 0.47 to 0.11 μB.", "The two runs' gaps are 0.36 eV with the coupling and 0.17 eV without it. The gap with the coupling is given as it stands, so its difference from the ground state's own gap includes the change of PAW data. With the coupling, single spins ended up to 72° from their starting order and axis, so its changes include that.", "With spin–orbit coupling, Ir's spin density can point many ways within each atom, and r²SCAN has no unique form for that. The run with it takes the locally collinear form, which follows the spin's direction at each point. The gap and Ir's spin can depend strongly on that choice, and on the code. The projected form, which is our DFT code's default and takes only the spin along one axis, tends to give narrower gaps, and the multicollinear form wider ones. None is known to be the most accurate. We haven't tested this form's energies or densities of states against another code."]}, "run_times": {"relaxation_and_ground_state": ["The learned potential PET-MAD, first guess at the structure, which DFT may not use (22 atoms): 11 s on 4 vCPUs (AMD EPYC).", "Our DFT code, r²SCAN single point, 3 runs (22 atoms): from 15 s (32 k-points, spin-polarised) to 28 s (54 k-points, spin-polarised, light settings) on 4 vCPUs (AMD EPYC), summing to 63 s.", "Our DFT code, r²SCAN single point, 24 runs (spin-polarised): from 13 s (22 atoms, 108 k-points, light settings) to 4.1 min (44 atoms, 216 k-points) on 16 vCPUs (AMD EPYC), summing to 22 min.", "Our DFT code, r²SCAN relaxation, 6 runs (spin-polarised): from 20 s (22 atoms, 128 k-points, 5 steps) to 4.0 min (44 atoms, 72 k-points, 9 steps) on 16 vCPUs (AMD EPYC), summing to 10 min.", "Our DFT code, r²SCAN single point with band energies, 3 runs (22 atoms, 128 k-points, spin-polarised): from 46 s (bands at 26 k-points) to 72 s (bands at 131 k-points) on 16 vCPUs (AMD EPYC), summing to 2.9 min.", "Our DFT code, r²SCAN single point with band energies (22 atoms, 36 k-points, bands at 18 k-points, spin-polarised): 80 s on 16 vCPUs (Intel Xeon).", "Our DFT code, r²SCAN+SOC single point with band energies (22 atoms, 36 k-points, bands at 18 k-points, with a search for the band edges over many further k-points): 6.3 min on 16 vCPUs (Intel Xeon).", "Together these used 12 vCPU-hours."]}}